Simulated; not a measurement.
{"formula": "BaCrO4", "space_group": "Pnma", "property": "relaxed structure and ground state", "method": {"name": "PBEsol", "program": "VASP 6.6.1", "in_general": "The crystal is relaxed with density functional theory in VASP, a plane-wave PAW code, using PBEsol, a GGA functional, with spin. DFT starts from a learned potential's guess (PET-MAD or PET-OMat) where that lies near the starting structure, and from the starting structure too where the guess goes far. A few collinear magnetic orders are tried wherever a moment survives, and the relaxation keeps the starting symmetry unless such an order lowers it. All this is at 0 K, for perfectly ordered crystals, without zero-point energy, spin–orbit coupling, a Hubbard U or long-range dispersion forces. VASP gives the energies, forces and stresses, and our own optimiser moves the atoms and the cell, with the stress corrected for the finite cutoff."}, "structure": {"cell": {"a": 9.033, "b": 5.478, "c": 7.278}, "sites": [["Ba", "4c", 0.1842, 0.25, 0.1544], ["Cr", "4c", 0.056, 0.25, 0.6952], ["O", "4c", 0.1784, 0.25, 0.5298], ["O", "4c", 0.3856, 0.25, 0.8801], ["O", "8d", 0.0816, 0.0062, 0.8242]], "relaxed_in": "PBEsol", "starting_structure": "a calculated one from the Materials Project", "before_relaxation": {"space_group": "Pnma", "cell": {"a": 9.153, "b": 5.537, "c": 7.364}, "sites": [["Ba", "4c", 0.1839, 0.25, 0.1549], ["Cr", "4c", 0.0573, 0.25, 0.6943], ["O", "4c", 0.1804, 0.25, 0.5324], ["O", "4c", 0.3895, 0.25, 0.8832], ["O", "8d", 0.0817, 0.0083, 0.8226]]}}, "values": {"volume_Å3_per_atom": 15.0, "density_g_per_cm3": 4.67, "formation_energy_eV_per_atom": -2.485, "band_gap_eV": 2.87, "least_direct_gap_eV": 2.91, "magnetic_order": "none"}, "notes_on_the_results": {"notes": ["Relaxed BaCrO₄: space group Pnma, 24 atoms in the primitive cell, 15.00 Å³ per atom, 4.67 g/cm³", "Neighbours: Ba has 12 O at 2.70 to 3.26 Å. Cr has 4 O (2 at 1.63 and 2 at 1.65 Å) [CrO₄ tetrahedron]. O1 has 1 Cr at 1.63 Å and 3 Ba (1 at 2.73 and 2 at 3.14 Å). O2 has 1 Cr at 1.63 Å and 3 Ba (1 at 2.70 and 2 at 3.26 Å). O3 has 1 Cr at 1.65 Å and 3 Ba (1 at 2.79, 1 at 2.82 and 1 at 2.90 Å). The shortest Ba–Cr distance is 3.54 Å.", "Formation energy: −2.485 eV per atom, from bcc Ba (space group Im-3m), bcc Cr (space group Im-3m) and O₂ molecules.", "Magnetism: no moments survive from a start with parallel spins.", "Band gap (PBEsol): 2.87 eV, indirect, from the zone-boundary point k = (0.5, 0, 0.5) to Γ. The least direct gap is 2.91 eV, at Γ. Here k is in the reciprocal axes of the conventional cell."]}, "run_times": {"this_calculation": ["VASP, PBEsol single point, 2 runs (24 atoms): 1.9 min (60 k-points) and 3.2 min (18 k-points, spin-polarised, light settings) on 32 vCPUs (AMD EPYC).", "The learned potential PET-OMat, finite-difference Hessian to precondition DFT's relaxation (24 atoms): 11 s on 4 vCPUs (AMD EPYC).", "VASP, PBEsol relaxation (24 atoms, 18 k-points, 7 steps): 9.6 min on 32 vCPUs (AMD EPYC).", "VASP, PBEsol single point with band energies (24 atoms, 36 k-points, bands at 77 k-points): 9.6 min on 32 vCPUs (AMD EPYC).", "Together these used 13 vCPU-hours."]}}